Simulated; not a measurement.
{"formula": "Cu4TiS4", "space_group": "I-42m", "property": "effective masses", "method": {"name": "r²SCAN without spin–orbit coupling or phonons, as the bare bands' conductivity masses, averaged over each edge's carriers at 300 K", "program": "The DFT code and BoltzTraP2 26.3.1", "known_error": "In our tests against HSE06 with spin–orbit coupling, r²SCAN's mean masses were 8% off for the electrons of 12 semiconductors and 13% off for the holes of nine, which were mostly too light."}, "notes": ["A carrier's mass is the harmonic mean over directions.", "The distance to the next band is the least at one k-point, among the states within 0.1 eV of the edge.", "Coordinates of k are in the reciprocal axes of the conventional cell.", "The remaining notes are on the crystal's structure and ground state.", "r²SCAN puts Cu's and Ag's filled d levels too high, so such a compound's gap is typically 0.6 to 1.1 eV too narrow, and can close."], "values": {"electron_mass_mₑ": 1.3, "electron_masses_by_direction_mₑ": {"in the ab plane": 1.6, "along c": 0.94}, "electron_density_of_states_mass_mₑ": 2.9, "effective_density_of_conduction_states_at_300_K_per_cm3": 1.2e+20, "conduction_bottom_at": "near k = (0.19, 0.19, 1)", "distance_to_the_next_conduction_band_eV": 0.09, "hole_mass_mₑ": 2.0, "hole_masses_by_direction_mₑ": {"in the ab plane": 1.6, "along c": 3.4}, "hole_density_of_states_mass_mₑ": 4.6, "effective_density_of_valence_states_at_300_K_per_cm3": 2.5e+20, "valence_top_at": "near k = (0.43, 0.43, 0)", "distance_to_the_next_valence_band_eV": 0.0}, "structure": {"cell": {"a": 5.412, "c": 10.557}, "sites": [["Cu", "4c", 0, 0.5, 0], ["Cu", "4e", 0, 0, 0.2583], ["Ti", "2a", 0, 0, 0], ["S", "8i", 0.2442, 0.2442, 0.1253]], "relaxed_in": "r²SCAN", "starting_structure": "a calculated one from the Materials Project"}, "ground_state": {"method": "r²SCAN", "program": "dft", "energy_above_hull_meV_per_atom": 0, "magnetic_order": "none"}, "run_times": {"this_property": ["r²SCAN single point with band energies, 2 runs (9 atoms, 75 k-points): 11 s (bands at 46 k-points) and 13 s (bands at 67 k-points) on 4 vCPUs (AMD EPYC).", "r²SCAN single point with band energies, 4 runs (9 atoms, 75 k-points): from 12 s to 24 s (both of those: bands at 320 k-points) on 16 vCPUs, summing to 73 s.", "BoltzTraP2, band interpolation and Boltzmann transport (9 atoms, 6 bands, 579 irreducible k-points): 27 s on 4 vCPUs (Intel Xeon).", "Together these used 23 vCPU-minutes."]}}